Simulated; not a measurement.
{"material": "amorphous W₆₂N₃₈", "nominal_atomic_percent": {"N": 38, "W": 62}, "how_its_cells_were_made": "The learned potential PET-MAD-S 1.6 cooled 6 melts of about 100 atoms (starting temperature 4000 to 4400 K) at 89 to 97 K/ps, with its pressure corrected to DFT's, to 45% of their starting temperature, and then to 300 K in a few ps. VASP, in r²SCAN at one k-point, without spin, then relaxed each glass's atoms and volume at 0 K. Springs keep nitrogen atoms from pairing while a cell is hot, so a real melt might lose that nitrogen as gas. So fast a quench leaves more disorder than a real glass has, and the composition may really crystallise or unmix.", "cell": "Number 3 of 6. One cell's values scatter about the glass's.", "atoms_in_the_cell": {"N": 38, "W": 62}, "structure": {"method": "A learned potential's quench, relaxed in r²SCAN by VASP.", "cubic_cell_side_angstrom": 10.846, "positions_angstrom": {"N": [[4.38, 10.75, 1.42], [1.22, 1.46, 10.54], [2.45, 4.03, 8.16], [9.25, 5.6, 5.48], [2.7, 2.21, 1.85], [4.76, 3.71, 6.92], [8.56, 7.91, 9.01], [0.26, 3.87, 6.82], [5.21, 8.43, 10.12], [5.12, 1.09, 4.32], [2.75, 7.92, 7.28], [6.51, 3.92, 8.77], [1.73, 1.37, 7.79], [6.6, 1.65, 2.04], [6.93, 6.33, 7.92], [2.75, 9.97, 9.58], [5.41, 1.36, 6.98], [3.41, 10.45, 5.62], [2.56, 2.52, 5.76], [4.57, 6.07, 6.05], [3.86, 1.72, 9.81], [0.21, 4.34, 0.19], [0.61, 10.44, 4.39], [6.77, 4.43, 4.87], [0.2, 8.9, 9.29], [4.99, 3.52, 3.3], [7.61, 6.06, 0.4], [0.92, 10.07, 7.1], [9.64, 8.41, 6.36], [9.43, 5.36, 8.78], [6.81, 0.26, 8.89], [5.31, 9.26, 7.52], [1.46, 10.18, 1.61], [7.48, 8.83, 0.54], [1.17, 7.71, 5.23], [8.45, 3.08, 7.02], [2.83, 7.58, 0.57], [3.46, 8.6, 3.71]], "W": [[5.59, 2.81, 5.33], [7.77, 10.73, 1.41], [9.61, 2.16, 2.67], [8.79, 6.74, 7.14], [2.51, 6.14, 8.28], [5.97, 7.57, 6.51], [6.08, 6.32, 1.8], [0.76, 0.08, 9.01], [0.64, 8.09, 7.24], [7.36, 9.41, 8.13], [7.92, 2.35, 0.52], [6.98, 3.63, 2.78], [3.29, 2.57, 3.89], [3.88, 4.32, 1.67], [8.12, 8.0, 2.41], [6.24, 4.45, 10.73], [10.45, 2.55, 10.4], [3.85, 8.7, 8.74], [5.0, 5.4, 4.13], [8.52, 3.18, 5.04], [9.14, 4.85, 0.9], [3.53, 3.88, 9.88], [5.04, 1.98, 0.78], [0.52, 5.67, 6.03], [9.62, 9.92, 3.13], [1.29, 8.74, 3.33], [0.6, 4.4, 8.85], [5.62, 9.19, 1.17], [4.06, 10.56, 3.43], [1.67, 5.81, 0.27], [9.84, 0.82, 5.02], [7.18, 0.75, 3.9], [5.24, 5.32, 7.98], [10.35, 2.17, 7.42], [8.0, 9.25, 5.25], [1.33, 0.86, 2.99], [8.7, 0.73, 9.39], [4.24, 6.48, 10.48], [1.79, 5.46, 3.53], [5.42, 10.36, 5.85], [10.05, 7.42, 4.49], [10.61, 6.88, 9.39], [2.71, 0.48, 0.28], [10.54, 0.32, 0.83], [3.61, 2.23, 7.76], [7.55, 1.17, 6.82], [0.74, 3.12, 4.85], [5.6, 8.35, 3.79], [9.75, 4.98, 3.42], [10.59, 7.23, 1.79], [5.92, 2.02, 9.22], [1.82, 0.57, 5.89], [1.14, 3.57, 1.94], [1.33, 8.85, 0.16], [8.49, 3.68, 8.85], [9.68, 10.29, 7.2], [3.51, 7.12, 2.33], [7.46, 6.37, 4.48], [6.78, 7.14, 9.81], [3.21, 7.34, 5.3], [3.11, 4.55, 6.07], [9.33, 8.97, 10.64]]}}, "density": {"method": "The volume that VASP's r²SCAN gave after the learned potential's quench.", "known_error": "Against 31 measured amorphous metals it was 3% high on average, and its root-mean-square error in a change was 9%.", "g_per_cm3": 15.5}, "resistivity": {"method": "Calculated by the Kubo–Greenwood formula, in r²SCAN without spin, by our plane-wave PAW DFT code, at 500 eV on a shifted 3×3×3 mesh. The formula's delta function is broadened to a half-width of 0.1 eV at 1/e of its height. The conductivity is averaged over the axes. The structure is VASP's relaxed one, with no thermal motion, so the temperature enters only by the Fermi function. Spin–orbit coupling, localisation beyond the cell, and a real sample's impurities, voids and surfaces are left out.", "known_error": "It narrowly missed our bar on 93 measured amorphous metals with under 40% of Mn, Fe and Co. It was about 10% low on average, and the root-mean-square error of the logarithm was 26% (32% among films), against 53% for one constant. By a split made afterwards, the 71 that are based on transition metals give 21% against 28%, with 83% of clearly different pairs in the right order, where our bar is 85%. All ten that measure over 300 µΩ cm came out at 0.4 to 0.7 of that. Only one of the 93 held nitrogen, and none was a boride or phosphide of an early transition metal.", "cautions": ["Some of these results are doubtful; see the notes after them."], "at_300_k_microohm_cm": 231.0, "at_other_broadenings_microohm_cm": {"0.05 eV": 273.0, "0.2 eV": 218.0, "0.4 eV": 202.0}, "notes_on_the_results": {"cautions": ["In this cell, the program found no broadening at which the conductivity is level at 300 K.", "The ten checked alloys that were calculated at over 200 µΩ cm came out at 0.5 to 1.4 of their measured values, and mostly too low."]}}, "density_of_states": {"method": "Our sums over the same levels, in r²SCAN without spin, by our plane-wave PAW DFT code, each broadened by exp(−x²/s²) with s = 0.15 eV, and counting both spins.", "known_error": "It wasn't checked against measurements. A measured Sommerfeld coefficient is larger than the bare one, by the electrons' coupling to vibrations and spins.", "at_the_fermi_level_per_ev_and_atom": 0.42}, "run_times": ["r²SCAN ground state and Kubo–Greenwood sums in our DFT code (100 atoms): 151 s on 16 vCPUs (AMD EPYC)."]}